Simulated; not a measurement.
{"formula": "PuI4", "space_group": "P-1", "property": "band gap", "method": {"name": "HSE06, without phonons or spin–orbit coupling", "program": "dft", "known_error": "We have no test on such magnets, and in our tests on four magnetic dioxides of actinides HSE06 missed the measured gap by 0.3 eV on average."}, "notes": ["Whether the gap is direct is judged in the zone of the magnetic cell, which is twice as large as the crystal's primitive cell and folds its bands.", "Spin–orbit coupling, which is left out, splits a partly filled f shell, and may change this gap markedly.", "The remaining notes are on the crystal's structure and ground state.", "A partly filled 5f shell has several states in r²SCAN, and a calculation can end in one that is up to 0.1 eV per atom above the lowest, with another gap and another ranking of the magnetic orders. An order of the 5f electrons can distort a crystal far more here than it really does: in our tests it strained a cubic one by 3.5%.", "r²SCAN puts the filled 5f levels of plutonium too high and the empty ones too low, so the real gap may be much wider than r²SCAN's, as it was by 1.5 to 2 eV in our tests of three dioxides.", "r²SCAN+rVV10 can choose the wrong magnetic order, or give one to a crystal that really has none."], "caution": "The crystal's structure or ground state is in some doubt; see the notes after the results.", "values": {"band_gap_eV": 0.32, "gap_type": "indirect, but nearly direct", "least_direct_gap_eV": 0.35, "band_gap_with_spin_orbit_eV": null}, "structure": {"cell": {"a": 7.377, "b": 7.439, "c": 7.882, "alpha": 80.13, "beta": 77.03, "gamma": 84.12}, "sites": [["Pu", "2i", 0.2014, 0.0447, 0.1943], ["I", "2i", 0.0938, 0.7404, 0.0252], ["I", "2i", 0.1346, 0.7765, 0.5418], ["I", "2i", 0.3797, 0.3292, 0.2954], ["I", "2i", 0.4224, 0.177, 0.8085]], "relaxed_in": "r²SCAN+rVV10", "starting_structure": "a calculated one, made by putting other elements into a structure from the Materials Project or the Crystallography Open Database and relaxing it with the learned potential PET-OMat"}, "ground_state": {"method": "r²SCAN+rVV10", "program": "dft", "energy_above_hull_meV_per_atom": 75, "band_gap_eV": 0.32, "band_gap_with_spin_orbit_eV": 0.29, "magnetic_order": "antiferromagnetic"}, "notes_on_the_results": {"notes": ["HSE06 with spin–orbit coupling isn't set up here for magnets. The change that the coupling makes in r²SCAN+rVV10 would leave a gap of 0.30 eV, but what it does to this partly filled shell there needn't hold in HSE06.", "The remaining notes are on the crystal's structure and ground state.", "The crystal's relaxation began in space group C2/m with 10 atoms in the primitive cell, and didn't keep that symmetry.", "Another structure of this formula, one built by analogy with a form of ThI₄, in space group P2_1/c, lies 21 meV per atom below the crystal.", "The ground state's moments on plutonium are the spins alone, without the orbital moments that spin–orbit coupling brings. The real moments on plutonium, and their order, may be quite different, or they may vanish.", "The ground state's band edges weren't searched for again with spin–orbit coupling, so its gap with that may be too wide."]}, "run_times": {"this_property": ["HSE06 single point with band energies, 2 runs (20 atoms, 12 k-points, bands at 6 k-points, spin-polarised): 91 min to 2.2 h each on 32 vCPUs (Intel Xeon).", "PBEsol+U single point, with its SCF unconverged (20 atoms, 4 k-points, spin-polarised): 76 s on 4 vCPUs (AMD EPYC).", "PBEsol+U single point, 2 runs (20 atoms, 4 k-points, spin-polarised): 16 s to 5.9 min each on 4 vCPUs (AMD EPYC).", "PBEsol+U search for the lowest filling of the orbitals (20 atoms, 4 k-points, spin-polarised, light settings): 12 min on 4 vCPUs (AMD EPYC).", "Together these used 122 vCPU-hours."]}}